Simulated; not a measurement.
{"formula": "Mg3Bi2", "space_group": "P-3m1", "property": "point defect", "of": {"defect": "Cu on Mg's site", "site": ["Mg", "2d", "1/3", "2/3", 0.3711]}, "method": {"name": "HSE06 supercell at one k-point, with the atoms held where r²SCAN+rVV10 left them after a search in PBEsol, and corrected for its size", "program": "VASP 6.6.1, with our DFT code for the band gap and the permittivities, and pydefect 0.10.1 for the correction"}, "notes": ["Charges from +1 to −3 were calculated, in a supercell of 50 atoms whose images lie 10.9 Å apart. There, at one mean-value k-point, away from Γ, VASP relaxed 16 defect structures with PBEsol, and then, with r²SCAN+rVV10, the best at each charge that the defect held. A relaxation stops, often at its first step in the second functional, once it is predicted to gain under 4 meV more in the first or 8 meV in the second, and that gain is counted. One that runs out of steps may have up to 50 meV left. The size correction (after Kumagai and Oba) uses a static permittivity of 27 to 31 by axis, from our DFT code's perturbation theory with r²SCAN. That functional gives this crystal a direct gap of only 0.47 eV, so the permittivity is a rough one, from a coarse k-mesh that avoids the points of high symmetry. Of two sites it is on the one that is lowest at a charge of −1, by 0.94 eV in PBEsol. Its other charges were started only there, and on another site its levels may differ.", "Where Cu has a partly filled d or f shell, its levels are less sure, since its structures and spins come from semilocal functionals, and a hybrid too can misplace such a shell.", "Only the nearest neighbours are listed, so longer bonds may be left out.", "A shallow level's depth isn't the hybrid's own, since the model takes its mass and permittivity from the study in r²SCAN.", "The remaining notes are on the crystal's structure and ground state.", "Without spin–orbit coupling, the gap in r²SCAN+rVV10 of a compound of Pb, Bi or Po can be far wider than the real one, as it is in PbTe and Bi₂Te₃.", "With spin–orbit coupling a gap in r²SCAN+rVV10 is usually too narrow, so it needn't be nearer the real one than the gap without."], "caution": "Some of these results are doubtful; see the notes after them.", "values": {"host_band_gap_eV": 0.24, "stable_charges": [0, -1], "transition_levels": [{"charges": "0/-1", "above_valence_band_eV": 0.0, "below_conduction_band_eV": 0.24, "kind": "shallow acceptor"}]}, "structure": {"cell": {"a": 4.647, "c": 7.373}, "sites": [["Mg", "1a", 0, 0, 0], ["Mg", "2d", "1/3", "2/3", 0.3711], ["Bi", "2d", "1/3", "2/3", 0.7773]], "relaxed_in": "r²SCAN+rVV10", "starting_structure": "a calculated one from the Materials Project"}, "ground_state": {"method": "r²SCAN+rVV10", "program": "our DFT code", "energy_above_hull_meV_per_atom": 0, "magnetic_order": "none"}, "notes_on_the_results": {"notes": ["VASP then ran HSE06 on two of the defect's structures and on the perfect cell, with the atoms held. Those are the states that were stable in r²SCAN or might become so, with any other spin that lay lowest in PBEsol but that neither of the two could hold, and the hybrid hasn't tested any other charge. The valence-band top is the perfect cell's highest level, moved by r²SCAN's step from its k-point to the true top, and the gap of 0.2 eV is HSE06's by our DFT code. Spin–orbit coupling is left out, and may narrow that gap by up to about 1 eV.", "As the Fermi level rises through the gap, the defect's charge goes from 0 to −1. (0/−1) is shallow: no deeper state of its hole was found, and a hydrogen-like model with a calculated band mass of 0.2 free-electron masses binds it by under 0.01 eV. No positive state was found to be stable in the gap.", "Counting from the valence-band top, the study from r²SCAN+rVV10's energies, in the same gap, has (0/−1) shallow, under 0.01 eV from the valence-band top by a hydrogen-like model.", "At a charge of −1, it has 4 Bi at 2.78 to 2.87 Å and 3 Mg at 2.80 to 2.83 Å, where Mg had 4 Bi at 2.90 to 2.99 Å and 3 Mg at 3.29 Å, and lies 0.5 Å off the site.", "In HSE06 some of the charge is in a band at a charge of 0, so that state is left out.", "These further numbers aren't settled. A state at a charge of 0 isn't counted, since some of the charge is in a band. If it is counted, then by HSE06's own states, at 0 and −1, (0/−1) lies 0.07 eV inside the valence band. The energy of so spread a hole depends on the cell. At its one k-point, the perfect crystal's highest filled level lies 0.24 eV below the valence-band top, and the hole gains up to 0.09 eV by exchange with itself.", "The remaining notes are on the crystal's structure and ground state.", "Spin–orbit coupling takes the ground state's density of states at the Fermi level from 0.00 to 0.03 per eV per atom."], "on_the_method": {"known_error": "Only two deep acceptors' levels were checked, which were 0.06 and 0.13 eV deeper than measured."}}, "run_times": {"this_property": ["Our DFT code, r²SCAN single point, 2 runs (5 atoms): 4 s (75 k-points) and 11 s (320 k-points) on 4 vCPUs (Intel Xeon).", "Our DFT code, r²SCAN single point with band energies, 4 runs (5 atoms, 240 k-points): from 4 s (bands at 4 k-points) to 10 s (bands at 118 k-points) on 4 vCPUs, summing to 24 s.", "Our DFT code, HSE06 single point with band energies, 4 runs (5 atoms, 144 k-points): from 16 s (bands at 2 k-points) to 49 s (bands at 4 k-points) on 16 vCPUs, summing to 2.3 min.", "Our DFT code, r²SCAN single point with band energies (5 atoms, 196 k-points, bands at 4 k-points): 6 s on 4 vCPUs (Intel Xeon).", "Our DFT code, r²SCAN DFPT permittivity and Born charges with their ground state (5 atoms, 75 k-points): 2.3 min on 4 vCPUs (Intel Xeon).", "Our DFT code, r²SCAN DFPT Γ-point phonons with their ground state (5 atoms, 75 k-points): 4.1 min on 4 vCPUs (Intel Xeon).", "pydefect, finite-size charge corrections, 16 runs: 2 to 4 s each on 4 vCPUs, summing to 41 s.", "Its runs, timed or not, include those on the perfect crystal, and the semilocal search for the defect's structures."]}}